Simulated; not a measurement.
{"film": "amorphous In–Zn oxide (In:Zn = 1:2)", "defect": "an oxygen vacancy", "method": "Plane-wave PAW DFT in VASP 6.6.1, with the potentials In_d, Ga_d_GW, Zn, O and H, at 450 eV, in a periodic amorphous cell of about 72 metal atoms, made self-consistent at the one k-point (¼, ¼, ¼). Each run begins with a rough one in PBEsol, which in a charged cell gives a BRMIX warning, as it starts from neutral atoms. Every run is a single point at a structure that r²SCAN relaxed in our DFT code, in a cell that a learned potential had quenched. A defect's structure is a minimum from a search about one site. It needn't be the lowest there, nor its charge the stable one. The cell has one defect for about 100 O, and a uniform background cancels any charge. Its O are matched to the perfect film's by the least movement, which also names any vacant site, and a distance from the defect is from the nearest of that site and its H. The O K edge is the absorption of X-rays by one O's 1s electron, in the dipole approximation, as the mean of three polarisations. The cell is made self-consistent, without spin, with a whole 1s electron or half of one taken from that O and from the cell, in the meta-GGA r²SCAN or LAK. With that density held, the empty levels are found at four special k-points. A line's energy is its level, plus the cost in total energy of the whole hole in the same functional, plus one constant for each method, which puts crystalline ZnO's highest peak at 537.6 eV, the median of seven published spectra, which span 1.1 eV. Lines are Gaussians, 1 eV wide at half height, and there are no vibrations or excitations of a second electron. Everything is for 528 to 548 eV. The edge is where the cross-section first reaches 0.25 Mb, the mean energy is weighted by it, and a peak is a maximum that stands out by 3% of the highest. An initial-state shift is the depth of r²SCAN's 1s level with no hole, less the mean in the perfect cell. For that, the levels of the half of the atoms that lie furthest from the defect are aligned with the perfect cell's. The O is the hydroxyl's, or at a vacancy the one within 4 Å whose level the vacancy changes most, up or down. It's compared with the O at the same site of the perfect film. A film's spectrum would be the mean over all its O. In, Ga and Zn count as bonded to O within 2.65, 2.35 and 2.5 Å, and to H within 2.45, 2.2 and 2.25, and H to O within 1.3.", "film's_making": "The film is modelled by 7 cubic, periodic and stoichiometric cells of 156 atoms, with no surface and no hydrogen of their own. A learned potential cooled each from a melt, at 10 K/ps from 1,900 to 700 K, at no pressure. 1 more of this film's cells was dropped for beginning to crystallise. r²SCAN relaxed the cells to zero pressure, though a cube keeps a shear stress of about 1 GPa, and aged them: it put a vacancy (neutral, and +2) or a proton at each O, or a hydride beside each metal atom, relaxed, undid that and relaxed again, and kept any form that was over 0.04 eV lower with no O–O or metal–metal bond. A wider search can still find lower ones. A sputtered or ALD film isn't made so, and its structure may differ.", "known_errors": "At three sites in r²SCAN with a whole hole, a 3×3×3 mesh in place of the four k-points changed the cross-section by 1% on average, and moved the edge and peaks by at most 0.1 eV, though a faint peak can come or go. No larger cell was tried, and no second code has repeated a spectrum.", "lab_check": "Six measured peaks of crystalline β-Ga₂O₃, In₂O₃ and Mg(OH)₂ were compared with our nearest ones. On the scale that we had fixed beforehand, from the highest peaks of ZnO and MgO, r²SCAN's with a whole hole were 1.0 eV off on average, or 30% of the peaks' spacing, which misses our bar of 15%. That matched different peaks of MgO, so after seeing the spectra we set the scale here on ZnO alone. On it the miss is 0.5 eV (15%) with a whole hole in either functional, which is no fresh test. Half a hole does as well on the oxides, but gives no separate first peak in the hydroxide. The heights weren't checked, and we found no measured spectrum of a film like these or of a defect.", "series": "O K edges: oxygen vacancies in amorphous In–Zn oxide (In:Zn = 1:2)", "cell": {"name": "cell 2, site 115", "atoms_with_no_defect": "In24 Zn48 O84", "side_Å": 12.53, "film's_density_g/cm³": 6.17}, "charge": "0", "metals_about_the_vacant_site_in_the_perfect_film": "In3Zn", "atoms_within_4_Å_of_the_defect_or_described_below,_by_their_numbers_in_this_cell,_xyz_in_Å": "the vacant site: 0.00 0.00 0.00; In 5: -1.18 -0.35 0.07; Zn 32: 0.65 -0.16 -1.99; In 6: 1.04 -1.21 1.69; O 75: -0.81 -2.05 1.32; O 146: -2.11 -1.35 -1.51; O 129: -2.70 0.65 1.08; O 131: 2.69 0.01 1.40; O 147: -0.57 2.47 -1.73; In 13: 2.83 1.27 -0.26; In 17: -0.58 3.13 0.21; O 140: 0.33 0.52 3.13; O 123: 1.50 2.76 0.73; O 81: 2.06 1.21 -2.21; O 120: 1.09 -2.10 -2.29; O 124: -0.56 0.11 -3.48; Zn 62: -2.33 0.30 -2.86; O 117: 2.32 -2.79 0.80; O 83: -1.04 2.86 2.26; In 7: -1.00 -2.92 -2.38; Zn 64: 1.69 -3.45 -0.92; In 8: 1.01 2.65 2.81", "about_this_form": ["This form is a minimum in r²SCAN, but not in HSE06. Relaxing it in HSE06 in our DFT code led to another structure, with a move of 0.6 Å and a formation energy about 0.1 eV lower. All values here, HSE06's included, are at r²SCAN's structure.", "In r²SCAN this form's highest filled level lies 0.3 to 0.7 eV under the conduction edge. "], "O": "atom 146", "is": "the most changed O within 4 Å", "neighbours_(and_how_many_O_each_metal_has)": "Zn at 2.03 Å (5 O), In at 2.09 Å (3 O), In at 2.11 Å (5 O), Zn at 2.14 Å (4 O)", "from_the_defect_Å": 2.93, "in_the_perfect_film": "In at 2.04 Å (5 O), Zn at 2.06 Å (5 O), Zn at 2.12 Å (4 O), In at 2.13 Å (5 O)", "moved_from_there_Å": 0.1, "initial-state_shift_in_r²SCAN_eV": -0.23, "of_which_the_change_from_the_perfect_film_eV": -0.3, "absorption_in_the_perfect_film": {"cross-section_in_Mb_at_every_0.5_eV_from_528_eV": {"r²SCAN, whole hole": "0.00 0.00 0.00 0.00 0.00 0.02 0.07 0.17 0.33 0.55 0.80 0.89 0.81 0.83 0.94 0.94 0.82 0.78 0.85 0.85 0.72 0.55 0.46 0.44 0.42 0.35 0.33 0.36 0.42 0.46 0.45 0.41 0.39 0.38 0.37 0.39 0.40 0.38 0.35 0.37 0.39", "r²SCAN, half a hole": "0.00 0.00 0.00 0.00 0.02 0.05 0.10 0.21 0.36 0.57 0.80 0.86 0.80 0.89 1.03 1.03 1.03 1.03 1.01 1.00 0.88 0.72 0.65 0.61 0.51 0.43 0.41 0.45 0.52 0.54 0.52 0.49 0.46 0.43 0.44 0.46 0.43 0.40 0.40 0.41 0.43", "LAK, whole hole": "0.00 0.00 0.00 0.00 0.01 0.03 0.09 0.19 0.35 0.55 0.79 0.86 0.80 0.83 0.94 0.91 0.78 0.75 0.82 0.81 0.68 0.52 0.45 0.43 0.40 0.34 0.31 0.34 0.40 0.44 0.43 0.40 0.39 0.37 0.37 0.39 0.39 0.37 0.35 0.36 0.39"}, "peaks_in_eV_(and_Mb)": {"r²SCAN, whole hole": "533.4 (0.90), 535.2 (0.96), 537.3 (0.87), 542.6 (0.46), 545.9 (0.40)", "r²SCAN, half a hole": "533.4 (0.86), 535.2 (1.04), 542.4 (0.54)", "LAK, whole hole": "533.4 (0.87), 535.2 (0.95), 537.2 (0.83), 542.7 (0.44), 545.7 (0.39)"}, "edge_eV": {"r²SCAN, whole hole": 531.77, "r²SCAN, half a hole": 531.66, "LAK, whole hole": 531.72}, "mean_energy_eV": {"r²SCAN, whole hole": 538.49, "r²SCAN, half a hole": 538.6, "LAK, whole hole": 538.46}}, "absorption_with_the_defect": {"cross-section_in_Mb_at_every_0.5_eV_from_528_eV": {"r²SCAN, whole hole": "0.00 0.00 0.00 0.00 0.02 0.06 0.15 0.30 0.43 0.48 0.53 0.60 0.69 0.80 0.95 1.09 1.07 0.91 0.77 0.65 0.59 0.57 0.54 0.50 0.44 0.41 0.42 0.40 0.39 0.41 0.41 0.40 0.40 0.43 0.44 0.44 0.41 0.38 0.40 0.40 0.35", "r²SCAN, half a hole": "0.00 0.00 0.01 0.03 0.07 0.13 0.24 0.37 0.46 0.49 0.56 0.64 0.69 0.79 1.00 1.21 1.22 1.07 0.91 0.82 0.79 0.76 0.72 0.64 0.57 0.53 0.50 0.48 0.48 0.49 0.47 0.47 0.50 0.52 0.53 0.50 0.45 0.46 0.46 0.42 0.39", "LAK, whole hole": "0.00 0.00 0.00 0.00 0.02 0.07 0.17 0.32 0.43 0.47 0.52 0.60 0.69 0.81 0.94 1.05 1.01 0.87 0.73 0.62 0.56 0.54 0.51 0.48 0.42 0.39 0.40 0.38 0.38 0.41 0.41 0.39 0.40 0.42 0.43 0.42 0.39 0.37 0.39 0.39 0.35"}, "peaks_in_eV_(and_Mb)": {"r²SCAN, whole hole": "535.7 (1.10), 545.0 (0.44)", "r²SCAN, half a hole": "535.7 (1.25), 545.0 (0.53)", "LAK, whole hole": "535.6 (1.06), 544.9 (0.43)"}, "edge_eV": {"r²SCAN, whole hole": 531.34, "r²SCAN, half a hole": 531.05, "LAK, whole hole": 531.28}, "mean_energy_eV": {"r²SCAN, whole hole": 538.61, "r²SCAN, half a hole": 538.66, "LAK, whole hole": 538.56}}, "change_from_the_perfect_film_eV": {"edge": {"r²SCAN, whole hole": -0.43, "r²SCAN, half a hole": -0.61, "LAK, whole hole": -0.44}, "mean energy": {"r²SCAN, whole hole": 0.12, "r²SCAN, half a hole": 0.06, "LAK, whole hole": 0.11}}, "run_times": ["r²SCAN ground state, with core levels and field gradients, in VASP, 2 runs (155 to 156 atoms): 508 to 596 s each on 16 vCPUs (AMD EPYC).", "r²SCAN single point with a core hole, and its absorption at that density, in VASP, 2 runs (155 to 156 atoms): 1,208 to 1,564 s each on 16 vCPUs (AMD EPYC).", "r²SCAN single point with half a core hole, and its absorption at that density, in VASP, 2 runs (155 to 156 atoms): 1,175 to 1,378 s each on 16 vCPUs (AMD EPYC, Intel Xeon).", "LAK single point with a core hole, and its absorption at that density, in VASP, 2 runs (155 to 156 atoms): 1,591 to 2,518 s each on 16 vCPUs (AMD EPYC).", "LAK ground state, with core levels and field gradients, in VASP, 2 runs (155 to 156 atoms): 656 to 753 s each on 16 vCPUs (AMD EPYC, Intel Xeon)."]}